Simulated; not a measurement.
{"formula": "NiMnFeS3", "space_group": "P2_1/m", "property": "magnetic moments under pressure", "method": {"name": "r²SCAN+rVV10, from cells of slightly less and more volume with the shape and atoms relaxed, at 0 K", "program": "dft", "known_error": "In our tests of r²SCAN on three strongly magnetic metals, the net moment's fall with pressure was within 12% of the measured one in two of them, but three times too small in YFe₂, and in 29 crystals whose d ln m/d ln V was 1 or more, another meta-GGA found no magnetic order in half, and typically differed by a factor of two in the rest."}, "notes": ["Its molecules, chains or layers are only weakly bound to one another, so the modulus, and any slope per GPa, is rough.", "The remaining notes are on the crystal's structure and ground state.", "r²SCAN+rVV10 can give a metal moments that are too large, or that the real one lacks, and can choose the wrong order."], "caution": "The crystal's structure or ground state is in some doubt; see the notes after the results.", "structure": {"cell": {"a": 6.477, "b": 3.505, "c": 9.253, "beta": 98.34}, "sites": [["Ni", "2e", 0.0631, 0.25, 0.4192], ["Mn", "2e", 0.221, 0.25, 0.697], ["Fe", "2e", 0.617, 0.25, 0.0862], ["S", "2e", 0.5664, 0.25, 0.8388], ["S", "2e", 0.7353, 0.25, 0.497], ["S", "2e", 0.9483, 0.25, 0.179]], "relaxed_in": "r²SCAN+rVV10", "starting_structure": "a calculated one from the Open Quantum Materials Database"}, "values": {"log_moment_slope_with_log_volume": 0.41, "hydrostatic_bulk_modulus_GPa": 28.8}, "ground_state": {"method": "r²SCAN+rVV10", "program": "dft", "energy_above_hull_meV_per_atom": 141, "magnetic_order": "antiferromagnetic"}, "notes_on_the_results": {"notes": ["With 2% less and more volume (steps of 0.02 in ln V), and the shape and atoms relaxed, in the same magnetic order, the pressure changes by +0.63 and −0.52 GPa, which is a bulk modulus of 28.8 GPa. Each 1% of volume changes a by 0.53%, b by 0.17% and c by 0.38%, and the angles too.", "The integral of the spin density's size, which is 1.41 μB per atom, changes by −0.86% when squeezed and by +0.79% when stretched, so d ln m/d ln V is 0.41.", "The remaining notes are on the crystal's structure and ground state.", "Against the structure on which the magnetic orders were first compared, the lowest one's relaxation strains the crystal by up to 1.4% and shifts atoms by up to 0.11 Å.", "The ground state's bands, in r²SCAN+rVV10, touch or overlap only slightly, and that functional can close a real gap."]}, "run_times": {"this_property": ["r²SCAN+rVV10 relaxation in a fixed cell, 7 runs (24 atoms, 216 k-points, spin-polarised): from 45 s (1 step) to 1.7 min (4 steps) on 16 vCPUs, summing to 7.9 min."]}}